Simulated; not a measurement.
{"formula": "Sc6P2OS3", "space_group": "C2/m", "property": "optical response and colour of a metal", "method": {"name": "r²SCAN", "program": "dft", "known_error": "In our tests on 21 metals, its reflectance near 633 nm missed the measured one by 4 percentage points in the median, but by 19 to 28 in copper, TiN and AuAl₂, and in an earlier test by 38 in VN."}, "notes": ["The spectrum is that of independent particles, without local fields or spin–orbit coupling. The free electrons' damping isn't calculated, but taken as 0.1 eV. The transitions between bands are smeared by 0.1 eV, and their lifetimes, which would smooth peaks and dips, are left out.", "A reflectance is a flat surface's at normal incidence, and the colour is that of its mirror reflection in daylight. They and ε are means over polarisations. The film is free-standing and has that mean ε, and the sunlight is AM1.5G. The sphere is far smaller than the wavelength, and a value for a range is a mean over photon energy. The dip is the lowest clear local minimum from 390 to 750 nm, and its place is only rough.", "The lowest plasmon is taken as the first energy at which ε₁ rises through zero with an ε₂ under 2, or under 5 if that zero is sharp. The strongest peak of energy loss can lie far higher. Over 8 eV ε₁ often grazes zero, so the plasmon can be many eV wide, and another zero could have counted. Its energy hasn't been tested against measurement."], "values": {"unscreened_plasma_energy_of_free_electrons_eV": 3.03, "least_unscreened_plasma_energy_over_polarisations_eV": 2.49, "polarisation_of_plasmon_and_onset": "in the direction in which the crystal conducts best", "lowest_plasmon_eV": 18.43, "interband_onset_eV": null, "reflectance_percent": {"450 nm": 23, "550 nm": 18, "633 nm": 29, "650 nm": 34}, "permittivity_at_633_nm": {"ε1": -0.38, "ε2": 3.6}, "dip_in_reflectance": {"wavelength_nm": 550, "reflectance_percent": 18}, "interband_ε2": {"0.5 eV": 76, "0.75 eV": 25, "1 eV": 15, "1.25 eV": 9.6, "1.5 eV": 6.0, "2 eV": 3.4, "3 eV": 5.2, "5 eV": 6.9}, "plasmonic_quality_−ε1/ε2_at_633_nm": 0.11, "colour_CIELAB": {"L*": 52, "a*": 12, "b*": -5, "C*": 14}, "sunlight_absorbed_by_an_opaque_piece_percent": 50, "daylight_through_a_10_nm_film_percent": 69, "width_of_hyperbolic_range_eV": 0.0, "absorption_of_a_small_sphere_in_water_um2_per_um3": {"400 to 700 nm": 21, "700 to 1350 nm": 16}, "mean_interband_ε2_from_800_to_2500_nm": 21}, "structure": {"cell": {"a": 15.923, "b": 3.627, "c": 7.304, "beta": 104.11}, "sites": [["Sc", "4i", 0.1465, 0, 0.0767], ["Sc", "4i", 0.1664, 0, 0.5771], ["Sc", "4i", 0.4986, 0, 0.777], ["P", "4i", 0.3347, 0, 0.6717], ["O", "2a", 0, 0, 0], ["S", "2c", 0, 0, 0.5], ["S", "4i", 0.3329, 0, 0.1632]], "relaxed_in": "r²SCAN", "starting_structure": "a calculated one from the Alexandria database"}, "ground_state": {"method": "r²SCAN", "program": "dft", "energy_above_hull_meV_per_atom": 104, "magnetic_order": "none"}, "notes_on_the_results": {"notes": ["The free electrons' plasma energy is 3.03 eV (3.4 nearly perpendicular to the ab plane, 3.1 along b and 2.5 at 4° from a). The plasmon is given for light polarised in the direction in which the crystal conducts best. That polarisation's ε₁ first rises through zero at 2.01 eV, but with an ε₂ of 3.1 that is too damped to count as a plasmon. With such a loss a zero counts only if its width is under a fifth of its energy, and this one's width is 0.55 eV. The lowest zero that is sharp, or has little loss, is the plasmon at 18.43 eV.", "Up to 8 eV, the mean ε₂ of the transitions between bands has a local peak of 7.2 at 5.6 eV. For light polarised in the direction in which the crystal conducts best, the ε₂ of the transitions between bands is already over 1 at 0.3 eV, the lowest energy that is looked at, so no onset is given. A clear window, in which it stays under 1 just above the plasmon, is looked for only where the plasmon lies under 5 eV.", "At 633 nm, depending on the polarisation, the reflectance runs from 26 to 33%, a contrast of 7 points.", "Between 0.5 and 5 eV, a small sphere of it in water absorbs with its most prominent peak at 1.76 eV, where its cross-section for each volume is 49 μm² per μm³ and ε is −3.2 + 3.1i for the polarisation that absorbs most. The sphere's plasmon needs ε₁ near −3.5 and a small ε₂.", "From 7.15 eV to 7.53 eV, ε₁ is negative for one polarisation and positive for another, and that is the widest of several such stretches. But to count as hyperbolic it has to be larger in size than ε₂ in both, and no such range is 0.05 eV wide. Within that stretch it comes nearest at 7.36 eV, where ε is −0.19 + 5.7i along c and 0.58 + 5.3i perpendicular to the bc plane."]}, "run_times": {"this_property": ["r²SCAN single point with independent-particle optics (12 atoms, 288 k-points, 142 bands, k·p interpolation between the k-points): 78 s on 16 vCPUs (Intel Xeon)."]}}